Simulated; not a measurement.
{"formula": "Pm2O3", "space_group": "Ia-3", "property": "phonon spectrum", "method": {"name": "harmonic phonons by finite displacements in r²SCAN", "program": "Our DFT code for the forces and phonopy 4.13 for the interpolation, with our own scripts for the force constants and sums", "known_error": "In our tests of r²SCAN on insulators without moments, the highest optical frequency at Γ, without any longitudinal shift, was typically 1.3% from the measured one (91 crystals) and the entropy at 298 K 1.2% (62), with nine in ten within about 6 and 4%, but one soft polar mode was 30% too low."}, "notes": ["The force constants are from frozen waves at 3 distinct wavevectors, on a superlattice that is at least 19 Å across.", "The LO–TO splitting is from Born charges and ε∞ found by perturbation theory in our DFT code with r²SCAN.", "The optical frequencies at Γ are without the shift of the longitudinal modes.", "The sums over the modes are given whether or not the crystal survives to each temperature, and leave out anharmonicity and thermal expansion.", "The sums also lack the part of the 4f electrons that are held in the core.", "An instability between the calculated wavevectors could be missed, as could a weak one to a uniform strain.", "The Debye temperature is that of a Debye spectrum with the same mean frequency, and can lie far from the usual one, which rests on the sound waves.", "The dispersion's lines are in the reciprocal axes of the conventional cell, and run from Γ up to the wave that doubles the primitive cell. A point with * is interpolated, which is least sure for the lowest branches, and can make a real mode imaginary. At ζ = 0 the longitudinal modes have their shift for that direction. Only the lowest and the highest modes are listed, and … stands for the rest.", "Our tests of these vibrations against measurement had no crystal with a partly filled 4f shell in the core.", "The remaining notes are on the crystal's structure and ground state.", "Pm is calculated as trivalent, with its 4f electrons held in the core, so their moment and levels are left out. Its PAW file is pslibrary's, regenerated with an added f projector that was set by agreement with VASP.", "The gap in r²SCAN is usually too narrow, but the 4f levels that are left out, above all Pr's and Tb's, can really lie inside a wide gap, and make the real one narrower still."], "structure": {"cell": {"a": 11.032}, "sites": [["Pm", "8a", 0, 0, 0], ["Pm", "24d", 0.2811, 0, 0.25], ["O", "48e", 0.1001, 0.1407, 0.6288]], "relaxed_in": "r²SCAN", "starting_structure": "a calculated one from the Materials Project"}, "values": {"has_imaginary_modes": false, "highest_frequency_cm-1": 575, "optical_frequencies_at_gamma_cm-1": [79, 86, 86, 86, 95, 95, 96, 96, 96, 100, 100, 100, 115, 115, 115, 120, 126, 126, 126, 133, 133, 133, 139, 139, 139, 147, 147, 147, 149, 149, 175, 180, 180, 180, 184, 184, 184, 185, 185, 186, 186, 186, 225, 225, 225, 259, 259, 259, 278, 287, 287, 287, 292, 292, 292, 296, 296, 296, 302, 302, 302, 307, 307, 317, 317, 321, 321, 321, 330, 330, 330, 334, 334, 334, 342, 359, 359, 359, 365, 365, 365, 365, 367, 367, 367, 371, 371, 371, 387, 405, 405, 405, 412, 417, 417, 417, 433, 433, 433, 440, 440, 440, 476, 505, 505, 505, 527, 527, 527, 535, 543, 543, 552, 552, 557, 557, 557], "highest_longitudinal_frequency_at_gamma_cm-1": 575, "frequencies_at_zone_boundary_cm-1": {"N": [52, 52, 66, 66, 78, 78, 90, 90, 91, 91, 98, 98, 103, 103, 106, 106, 117, 117, 119, 119, 121, 121, 125, 125, 130, 130, 133, 133, 142, 142, 148, 148, 162, 162, 172, 172, 178, 178, 192, 192, 197, 197, 204, 204, 206, 206, 211, 211, 261, 261, 270, 270, 278, 278, 281, 281, 284, 284, 296, 296, 298, 298, 304, 304, 310, 310, 321, 321, 321, 321, 330, 330, 335, 335, 347, 347, 351, 351, 354, 354, 358, 358, 365, 365, 366, 366, 375, 375, 377, 377, 382, 382, 404, 404, 419, 419, 426, 426, 428, 428, 436, 436, 437, 437, 494, 494, 506, 506, 520, 520, 532, 532, 540, 540, 546, 546, 560, 560, 569, 569], "H": [74, 74, 74, 75, 75, 81, 81, 81, 85, 90, 94, 94, 94, 94, 94, 105, 105, 106, 106, 106, 129, 129, 129, 136, 140, 140, 140, 149, 149, 149, 153, 153, 153, 161, 174, 174, 174, 179, 179, 179, 193, 193, 197, 197, 206, 213, 213, 213, 250, 256, 256, 262, 262, 262, 278, 278, 278, 290, 290, 290, 296, 296, 309, 309, 309, 313, 313, 317, 317, 317, 338, 346, 346, 346, 346, 346, 349, 349, 349, 356, 366, 366, 366, 372, 372, 372, 375, 375, 375, 385, 385, 385, 386, 400, 421, 421, 424, 424, 424, 433, 433, 433, 440, 440, 493, 493, 493, 523, 528, 528, 528, 533, 533, 533, 548, 548, 548, 572, 572, 572]}, "dispersion_cm-1": {"(ζ, 0, 0)": {"ζ = 0": [0, 0, 0, 79, 86, 86, 86, 95, 95, 96, 96, 96, 100, 100, 100, 115, 115, 115, 120, 126, 126, 126, 133, 133, 134, 139, 139, 139, 147, 147, "…", 535, 543, 543, 552, 552, 557, 557, 557, 575], "ζ = 1/2*": [44, 45, 76, 80, 80, 84, 85, 85, 92, 92, 94, 95, 96, 101, 104, "…", 553, 553, 564, 568, 573], "ζ = 1": [74, 74, 74, 75, 75, 81, 81, 81, 85, 90, 94, 94, 94, 94, 94, 105, 105, 106, 106, 106, 129, 129, 129, 136, 140, 140, 140, 149, 149, 149, 153, 153, 153, 161, "…", 523, 528, 528, 528, 533, 533, 533, 548, 548, 548, 572, 572, 572]}, "(ζ, ζ, 0)": {"ζ = 0": [0, 0, 0, 79, 86, 86, 86, 95, 95, 96, 96, 96, 100, 100, 100, 115, 115, 115, 120, 126, 126, 126, 133, 133, 134, 139, 139, 139, 147, 147, "…", 535, 543, 543, 552, 552, 557, 557, 557, 575], "ζ = 1/4*": [28, 32, 58, 72, 80, 82, 86, 91, 93, 94, 99, 100, 104, 105, 106, "…", 549, 557, 560, 563, 573], "ζ = 1/2": [52, 52, 66, 66, 78, 78, 90, 90, 91, 91, 98, 98, 103, 103, 106, 106, 117, 117, 119, 119, 121, 121, 125, 125, 130, 130, 133, 133, 142, 142, "…", 532, 532, 540, 540, 546, 546, 560, 560, 569, 569]}, "(ζ, ζ, ζ)": {"ζ = 0": [0, 0, 0, 79, 86, 86, 86, 95, 95, 96, 96, 96, 100, 100, 100, 115, 115, 115, 120, 126, 126, 126, 133, 133, 134, 139, 139, 139, 147, 147, "…", 535, 543, 543, 552, 552, 557, 557, 557, 575], "ζ = 1/2*": [62, 62, 62, 62, 65, 65, 65, 65, 102, 102, 102, 102, 113, 113, 113, 113, 116, 116, 116, 116, 126, 126, 126, 126, 139, 139, 139, 139, 146, 146, 146, 146, 149, 149, 149, 149, 190, 190, 190, 190, 200, 200, 200, 200, 209, 209, 209, 209, 273, 273, 273, 273, 275, 275, 275, 275, 297, 297, 297, 297, "…", 437, 437, 437, 437, 500, 500, 500, 500, 526, 526, 526, 526, 543, 543, 543, 543, 563, 563, 563, 563], "ζ = 1": [74, 74, 74, 75, 75, 81, 81, 81, 85, 90, 94, 94, 94, 94, 94, 105, 105, 106, 106, 106, 129, 129, 129, 136, 140, 140, 140, 149, 149, 149, 153, 153, 153, 161, "…", 523, 528, 528, 528, 533, 533, 533, 548, 548, 548, 572, 572, 572]}}, "density_of_states": {"bin_width_cm-1": 40, "percent_of_modes": [0, 4, 12, 11, 8, 4, 5, 11, 11, 10, 10, 0, 4, 7, 2]}, "mean_frequency_cm-1": 287, "mean_frequency_by_element_cm-1": {"Pm": 148, "O": 380}, "debye_temperature_of_the_mean_frequency_K": 551, "widest_gap_cm-1": 36, "branch_groups": [{"branches": 48, "range_cm-1": [0, 225], "kinetic_energy_percent": {"Pm": 95}}, {"branches": 56, "range_cm-1": [250, 440], "kinetic_energy_percent": {"O": 96}}, {"branches": 16, "range_cm-1": [476, 575], "kinetic_energy_percent": {"O": 97}}], "zero_point_energy_meV_per_atom": 53.4, "vibrational_free_energy_meV_per_atom": {"50 K": 53, "100 K": 51, "200 K": 40, "298 K": 20, "600 K": -79, "1000 K": -269}, "vibrational_entropy_J_per_K_mol_atoms": {"50 K": 1.7, "100 K": 6.1, "200 K": 15.5, "298 K": 23.2, "600 K": 38.9, "1000 K": 51.3}, "isochoric_heat_capacity_J_per_K_mol_atoms": {"50 K": 3.8, "100 K": 9.5, "200 K": 17.4, "298 K": 20.8, "600 K": 23.8, "1000 K": 24.5}, "isochoric_specific_heat_at_298_K_J_per_g_K": 0.308, "mean_on_site_force_constant_N_per_m": {"Pm": 229, "O": 146}, "rms_displacement_along_one_axis_at_298_K_Å": {"Pm": 0.066, "O": 0.079}, "rms_displacement_along_one_axis_at_0_K_Å": {"Pm": 0.031, "O": 0.056}}, "ground_state": {"method": "r²SCAN", "program": "our DFT code", "energy_above_hull_meV_per_atom": 0, "magnetic_order_without_4f_moments": "none"}, "notes_on_the_results": {"notes": ["The zone's boundary is listed only where a wave doubles the cell. The softest mode there has 89% of its kinetic energy on Pm and 11% on O, and moves the atoms mostly across the wavevector. Pm moves furthest."]}, "run_times": {"this_property": ["Our DFT code, r²SCAN single point (40 atoms, 16 k-points): 34 s on 4 vCPUs (AMD EPYC).", "Our DFT code, r²SCAN single point, 48 runs: from 19 s (40 atoms, 16 k-points) to 57 s (80 atoms, 2×2×2 k-mesh) on 16 vCPUs (AMD EPYC), summing to 31 min.", "Our DFT code, r²SCAN DFPT permittivity and Born charges with their ground state (40 atoms, 3×3×3 k-mesh): 1.8 min on 16 vCPUs (AMD EPYC).", "phonopy, phonon spectrum and thermal properties from given force constants (40 atoms): 5 s on 4 vCPUs (AMD EPYC).", "phonopy, phonon density of states from given force constants (40 atoms): 3 s on 4 vCPUs (AMD EPYC).", "phonopy, phonon dispersion from given force constants (40 atoms): 2 s on 4 vCPUs (AMD EPYC).", "Together these used 8.7 vCPU-hours."]}}